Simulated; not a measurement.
{"formula": "Sr6CaZr(BO3)6", "space_group": "R-3", "property": "point defect", "of": {"defect": "O vacancy", "site": ["O", "18f", 0.006, 0.264, 0.1906]}, "method": {"name": "DD-RSH-CAM supercell at one k-point, with the atoms held where r²SCAN left them after a search in PBEsol, and corrected for its size", "program": "VASP 6.6.1, with our DFT code for the band gap and the permittivities, and pydefect 0.10.1 for the correction", "known_error": "Seven anion vacancies' levels were 0.2 eV from measured ones on average."}, "notes": ["Charges from +2 to −2 were calculated, in a supercell of 128 atoms whose images lie 12.3 Å apart. There, at one mean-value k-point, away from Γ, VASP relaxed twelve defect structures with PBEsol, and then, with r²SCAN, the best at each charge that the defect held. A relaxation stops, often at its first step in the second functional, once it is predicted to gain under 4 meV more in the first or 8 meV in the second, and that gain is counted. One that runs out of steps may have up to 50 meV left. The size correction (after Kumagai and Oba) uses a static permittivity of 11.7 to 12.0 by axis. Of three sites it is on the one that is lowest at a charge of +2, by 0.57 and 1.17 eV in PBEsol. Its other charges were started only there, and on another site its levels may differ.", "The remaining notes are on the crystal's structure and ground state.", "The gap in r²SCAN is typically 20 to 30% too narrow, by our tests."], "caution": "Some of these results are doubtful; see the notes after them.", "values": {"host_band_gap_eV": 8.28, "stable_charges": [2, 0, -1], "transition_levels": [{"charges": "+2/0", "above_valence_band_eV": 5.52, "below_conduction_band_eV": 2.76}, {"charges": "0/-1", "above_valence_band_eV": 6.98, "below_conduction_band_eV": 1.3}]}, "structure": {"cell": {"a": 12.298, "c": 9.349}, "sites": [["Sr", "18f", 0.0365, 0.4664, 0.3133], ["Ca", "3a", 0, 0, 0], ["Zr", "3b", 0, 0, 0.5], ["B", "18f", 0.0598, 0.1968, 0.2371], ["O", "18f", 0.006, 0.264, 0.1906], ["O", "18f", 0.0353, 0.8673, 0.1531], ["O", "18f", 0.0449, 0.1601, 0.3819]], "relaxed_in": "r²SCAN", "starting_structure": "a calculated one from the Materials Cloud three-dimensional crystals database, as copied in the data set Massive Atomic Diversity"}, "ground_state": {"method": "r²SCAN", "program": "our DFT code", "energy_above_hull_meV_per_atom": 0, "magnetic_order": "none"}, "notes_on_the_results": {"notes": ["VASP then ran DD-RSH-CAM on five of the defect's structures and on the perfect cell, with the atoms held. Those are the states that were stable in r²SCAN or might become so, and the hybrid hasn't tested any other charge. The valence-band top is the perfect cell's highest level, moved by r²SCAN's step from its k-point to the true top, and the gap of 8.3 eV is DD-RSH-CAM's by our DFT code. DD-RSH-CAM's share of exact exchange falls from 100% at short range to 33% at long range, which is the inverse of the crystal's electronic permittivity, and is half way between at 0.3 Å. Where a band edge is made of d levels whose shell isn't full, DD-RSH-CAM's gap can be far too wide: by 1 to 3 eV in the monoxides from MnO to NiO (Liu et al., 2020, J. Phys.: Condens. Matter 32, 015502). In our tests it is 0.7 eV too wide in TiO₂, whose shell is empty, and in LiCoO₂, whose cobalt has no moment, it is 6.5 eV where HSE06 gives 4.2.", "As the Fermi level rises through the gap, the defect's charge goes from +2 to 0, then −1. (+2/0) lies 5.52 eV above the valence-band top and 2.76 eV below the conduction-band bottom. It takes more than one electron at once (negative U), and there the charge +1 lies 0.47 eV higher. (0/−1) lies 6.98 eV above the valence-band top and 1.30 eV below the conduction-band bottom.", "Counting from the valence-band top, the study from r²SCAN's energies, in HSE06's gap of 6.1 eV, has (+2/0) at 3.85 eV; (0/−1) at 5.52 eV. That puts (+2/0) 2.23 eV and (0/−1) 0.56 eV below HSE06's conduction-band bottom.", "At a charge of +2, its nearest B (at first 1.36 Å away) moves about 0.6 Å outwards. At a charge of 0, its nearest B (at first 1.36 Å away) moves about 0.15 Å inwards. At a charge of −1, with one unpaired electron and 88% of the atoms' spin on one Zr, its nearest B (at first 1.36 Å away) moves about 0.2 Å inwards.", "At a charge of −1, DD-RSH-CAM leaves a force of 1.2 eV/Å, net of any in the perfect cell, on an atom, so that state might gain up to some tenths of an eV by relaxing.", "In the study in r²SCAN, the last electron at a charge of −1 is bound hardly more deeply, if at all, than one that traps itself in the perfect crystal, which gains 1.22 eV with its self-interaction avoided. So it may belong or pass to the host, and that charge may not be stable."]}, "run_times": {"this_property": ["Our DFT code, r²SCAN DFPT permittivity and Born charges with their ground state (32 atoms, 3×3×3 k-mesh, further k-points of its own for the field's response): 20 s on 16 vCPUs (AMD EPYC).", "Our DFT code, RPA@r²SCAN dielectric matrix at one q-point with its ground state (32 atoms, 1 k-point, 1,703 empty bands, 150 eV screening cutoff): 39 s on 16 vCPUs (AMD EPYC).", "Our DFT code, DD-RSH-CAM single point (32 atoms, 3×3×3 k-mesh): 48 s on 16 vCPUs (AMD EPYC).", "Our DFT code, DD-RSH-CAM's screened stand-in single point with band energies (32 atoms, 3×3×3 k-mesh, bands at 1 k-point): 2.9 min on 16 vCPUs (Intel Xeon).", "Our DFT code, r²SCAN single point (32 atoms, 3×3×3 k-mesh): 9 s on 4 vCPUs (Intel Xeon 6975P-C).", "Our DFT code, HSE06 single point with band energies (32 atoms, 3×3×3 k-mesh, bands at 1 k-point): 1.8 min on 16 vCPUs (AMD EPYC).", "Our DFT code, r²SCAN single point with band energies (32 atoms, 54 k-points, bands at 4 k-points): 10 s on 16 vCPUs (AMD EPYC).", "Our DFT code, r²SCAN DFPT Γ-point phonons, permittivity and Born charges with their ground state (32 atoms, 3×3×3 k-mesh, further k-points of its own for the field's response): 59 s on 16 vCPUs (AMD EPYC).", "pydefect, finite-size charge corrections, 18 runs: 2 to 5 s each on 4 vCPUs, summing to 44 s.", "Its runs, timed or not, include those on the perfect crystal, and the semilocal search for the defect's structures."]}}